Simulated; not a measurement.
{"title": "NH₃(g) → NH₂* + H*, at two bonded surface atoms (bare In and bare N) on GaN(10-10)", "sort": "dissociative adsorption", "process": "epitaxy on GaN from the vapour, or its doping, pretreatment or contamination", "equation": "NH₃(g) → NH₂* + H*", "surface": "GaN(10-10): the unreconstructed m-plane. It is clean. The site is two bonded surface atoms (In and N), which are bare. In the equation, * marks a group on the surface.", "molecules": ["ammonia"], "series": [{"series": "dissociative adsorption, as the site's atoms change (reaction: NH₃(g) → NH₂* + H*; crystal: GaN; face: (10-10); cover of the other sites: none; site: two bonded surface atoms)", "what_changes": "the site's atoms", "here": "at two bonded surface atoms (bare In and bare N)"}, {"series": "dissociative adsorption, as the reaction changes (crystal: GaN; face: (10-10); cover of the other sites: none; at two bonded surface atoms (bare In and bare N))", "what_changes": "the reaction", "here": "NH₃(g) → NH₂* + H*"}], "method": {"slab": "The slab has 6 atomic layers, and was built at the bulk's r²SCAN+rVV10 lattice constants. Its lowest two layers are held, as is the underside's ending of H. The top's reconstruction and cover were chosen, and weren't tested against others. For this record DFT relaxed all but the 48 held atoms of the slab's 112 (Ga₄₇InN₄₈H₁₆), in a periodic cell of 12.71 by 10.35 Å at 90° (1.32 nm²) that is 22.5 Å high.", "dft": "Plane-wave PAW DFT in our DFT code, with a cutoff of 510 eV (around which the plane waves fade out), a 2×2 mesh of k-points shifted from Γ by 0.5 and 0.5 of a step, Gaussian smearing of 0.02 eV and a dipole correction. Each gas is one molecule in a box, at the same cutoff. Structures were converged on r²SCAN+rVV10's own forces, to 0.03 eV/Å unless a doubt says otherwise, by our optimiser, in which a learned potential only chooses the next point. Each energy is then a single point with a search for lower electronic states, magnetic ones included. The values in HSE06-D3(BJ), rev-vdW-DF2, RPBE and ωB97M-V are such single points on r²SCAN+rVV10's structures, and not those methods' own minima or saddles. RPBE has no dispersion term, so can put a state that dispersion binds, as it does a large adsorbed molecule, far too high. The values on a finer k-mesh are single points on the same structures. VASP 6.6.1 repeated r²SCAN+rVV10's single points, with its own PAW datasets and a cutoff of 600 eV.", "search": "Paths were searched with the potential PET-MAD (PET-MAD-S 1.6, learned from r²SCAN without spin), with D3(BJ) added. From 2 choices of reacting atoms it relaxed 99 poses with the bonds half made, tried to climb from 9 of them to saddles, and drove the bonds from 10 other starts, and found 15 paths, repeats included. The choices were of these sorts: NH₂ goes to the In atom and H to the N atom; NH₂ goes to the N atom and H to the In atom. One of the lowest paths was then tried in DFT. Each saddle has a negative curvature in DFT, and was followed down on both sides. A lower path, or another reaction altogether, may exist. Any barrier between the gas and the path's start wasn't searched for in DFT.", "zero_point_terms": "They are harmonic, from the vibrations of 10 atoms at and around the reacting bonds, with all the others held. Each is for r²SCAN+rVV10's own states, and needn't suit a method whose value is between others.", "warnings": "The optimiser's points go through the program's interface for dynamics, which can warn of a trajectory's energy whenever the search jumps to an unrelated structure. A real change of electronic state at a given structure shows against its single point, and is then listed as a doubt."}, "known_errors": ["This sort of step missed our check against measurements. Against 3 measured activation energies of hydrides' and HCl's sticking on Si(001) and Ge(001), with zero-point terms added and the lowest of our mechanisms for each, r²SCAN+rVV10 was off by 0.33 eV on average (98% of their mean size), and too low in each. On the same structures the error was 0.26 eV (77%) in HSE06-D3(BJ), 0.21 eV (62%) in rev-vdW-DF2, 0.19 eV (57%) in RPBE. An apparent activation energy of sticking is only a rough measure of the saddle's energy from the gas.", "In 94 random steps of this kind, a second search with two to four times the tries found a path more than 0.1 eV lower, or one with no barrier, in 6, where barriers averaged 1.0 eV. Six slower ones hadn't ended, and neither search can find a mechanism that wasn't among its routes.", "On our structures, mostly of non-metals, VASP's single points repeated 133 of r²SCAN+rVV10's barriers to 0.008 eV on average (1% of their mean size), and 159 reaction energies to 0.012 eV (1%). A finer k-mesh moved such values by under 0.01 eV on average (under 1%), and by 0.17 eV at most.", "Energies are electronic ones, extrapolated to no smearing, with no zero-point, thermal or entropy terms and no spin–orbit coupling. They hold for this slab and coverage, and the slab's size wasn't varied for this case."], "reacting_bonds": {"site_and_mechanism": "NH₂ goes to the In atom and H to the N atom", "bonds_to_form": ["N113–In2", "H114–N6"], "bonds_to_break": ["N113–H114"]}, "outcome": "One saddle was found on the path.", "values": [{"quantity": "barrier", "definition": "The energy of the saddle less that of the path's start.", "eV": {"r²SCAN+rVV10": 0.83, "HSE06-D3(BJ)": 0.83, "rev-vdW-DF2": 0.83, "RPBE": 0.8, "ωB97M-V": 0.91, "r²SCAN+rVV10 on a finer k-mesh": 0.83, "r²SCAN+rVV10 in VASP": 0.84}, "agreement": "The slab's 4 methods with dispersion span 0.08 eV, or 10% of r²SCAN+rVV10's value.", "zero_point_term_to_add_eV": {"r²SCAN+rVV10": -0.13}}, {"quantity": "saddle's energy from the gas", "definition": "The energy of the saddle less that of the reactants apart. It's negative where the saddle lies below the gas's level.", "eV": {"r²SCAN+rVV10": -0.85, "HSE06-D3(BJ)": -0.86, "rev-vdW-DF2": -0.7, "RPBE": -0.31, "ωB97M-V": -0.79, "r²SCAN+rVV10 on a finer k-mesh": -0.85, "r²SCAN+rVV10 in VASP": -0.85}, "agreement": "The slab's 4 methods with dispersion agree on the sign, and span 0.16 eV, or 19% of r²SCAN+rVV10's value. RPBE, without dispersion, has the same sign as r²SCAN+rVV10.", "zero_point_term_to_add_eV": {"r²SCAN+rVV10": -0.03}}, {"quantity": "reverse barrier", "definition": "The energy of the saddle less that of the path's end.", "eV": {"r²SCAN+rVV10": 1.2, "HSE06-D3(BJ)": 1.25, "rev-vdW-DF2": 1.12, "RPBE": 1.22, "ωB97M-V": 1.39, "r²SCAN+rVV10 on a finer k-mesh": 1.2, "r²SCAN+rVV10 in VASP": 1.19}, "agreement": "The slab's 4 methods with dispersion span 0.27 eV, or 22% of r²SCAN+rVV10's value.", "zero_point_term_to_add_eV": {"r²SCAN+rVV10": -0.08}}, {"quantity": "adsorption energy", "definition": "The energy of the path's start less that of the reactants apart. It's negative where the gas binds, before it reacts. Only places near the reacting sites were searched.", "eV": {"r²SCAN+rVV10": -1.69, "HSE06-D3(BJ)": -1.69, "rev-vdW-DF2": -1.53, "RPBE": -1.11, "ωB97M-V": -1.7, "r²SCAN+rVV10 on a finer k-mesh": -1.69, "r²SCAN+rVV10 in VASP": -1.69}, "agreement": "The slab's 4 methods with dispersion agree on the sign, and span 0.17 eV, or 10% of r²SCAN+rVV10's value. RPBE, without dispersion, has the same sign as r²SCAN+rVV10.", "zero_point_term_to_add_eV": {"r²SCAN+rVV10": 0.1}}, {"quantity": "reaction energy", "definition": "The energy of the path's end less that of the reactants apart. It's negative where the step releases energy. The product is the minimum in which this path ends, and may not be the lowest.", "eV": {"r²SCAN+rVV10": -2.05, "HSE06-D3(BJ)": -2.11, "rev-vdW-DF2": -1.83, "RPBE": -1.53, "ωB97M-V": -2.18, "r²SCAN+rVV10 on a finer k-mesh": -2.05, "r²SCAN+rVV10 in VASP": -2.04}, "agreement": "The slab's 4 methods with dispersion agree on the sign, and span 0.35 eV, or 17% of r²SCAN+rVV10's value. RPBE, without dispersion, has the same sign as r²SCAN+rVV10.", "zero_point_term_to_add_eV": {"r²SCAN+rVV10": 0.06}}, {"quantity": "reaction energy to the lowest product found", "definition": "The same equation's energy, to the lowest product of a separate search over sites and conformers, which a learned potential proposed and DFT relaxed. No path to that product was calculated. This case's series take this value. Its route or site, before it relaxed: NH₂ goes to the In atom and H to the N atom. In it In2 is bonded to N23, N22, N6 and N113; N6 is bonded to H114, Ga26, Ga27 and In2; N113 is bonded to H116, H115, Ga3 and In2; H114 is bonded to N6.", "eV": {"r²SCAN+rVV10": -2.61, "HSE06-D3(BJ)": -2.58, "rev-vdW-DF2": -2.38, "RPBE": -1.93, "ωB97M-V": -2.68, "r²SCAN+rVV10 on a finer k-mesh": -2.61, "r²SCAN+rVV10 in VASP": -2.61}, "agreement": "The slab's 4 methods with dispersion agree on the sign, and span 0.30 eV, or 11% of r²SCAN+rVV10's value. RPBE, without dispersion, has the same sign as r²SCAN+rVV10."}], "rate_constants": {"about": "log₁₀ of rates in s⁻¹ over one saddle at one site, by harmonic transition-state theory. Each takes its method's energies, and r²SCAN+rVV10's quantum vibrations of the atoms that the zero-point terms cover, with those under 50 cm⁻¹ raised to that. The spread is that of the methods with dispersion. It isn't the whole error, since tunnelling, other paths, anharmonic motion and the other atoms' entropy are left out. None is given where a barrier is too low for the theory, or from a molecule that the method binds by under 3kT. They haven't been checked against measurements, and aren't rates of growth or etching.", "tables": [{"of": "From the path's start over the saddle. The molecule can desorb instead, so this doesn't rank gases by how readily they react.", "rates": [{"celsius": 700, "log10_per_second": {"r²SCAN+rVV10": 9.4, "HSE06-D3(BJ)": 9.4, "rev-vdW-DF2": 9.4, "RPBE": 9.6, "ωB97M-V": 9.0}, "spread_in_decades": 0.4}, {"celsius": 900, "log10_per_second": {"r²SCAN+rVV10": 10.1, "HSE06-D3(BJ)": 10.1, "rev-vdW-DF2": 10.1, "RPBE": 10.2, "ωB97M-V": 9.7}, "spread_in_decades": 0.4}, {"celsius": 1100, "log10_per_second": {"r²SCAN+rVV10": 10.5, "HSE06-D3(BJ)": 10.6, "rev-vdW-DF2": 10.6, "RPBE": 10.7, "ωB97M-V": 10.3}, "spread_in_decades": 0.3}]}, {"of": "Backwards from the path's end over the saddle.", "rates": [{"celsius": 700, "log10_per_second": {"r²SCAN+rVV10": 6.2, "HSE06-D3(BJ)": 5.9, "rev-vdW-DF2": 6.6, "RPBE": 6.1, "ωB97M-V": 5.3}, "spread_in_decades": 1.3}, {"celsius": 900, "log10_per_second": {"r²SCAN+rVV10": 7.2, "HSE06-D3(BJ)": 7.0, "rev-vdW-DF2": 7.5, "RPBE": 7.1, "ωB97M-V": 6.4}, "spread_in_decades": 1.1}, {"celsius": 1100, "log10_per_second": {"r²SCAN+rVV10": 7.9, "HSE06-D3(BJ)": 7.7, "rev-vdW-DF2": 8.2, "RPBE": 7.8, "ωB97M-V": 7.2}, "spread_in_decades": 1.0}]}]}, "states": {"about": "All of these are r²SCAN+rVV10's, unless a key names another method. An atom's number is its place in the cell, and a bonded neighbour is any atom within about 1.3 times the sum of the covalent radii, which at a saddle can be a mere contact. Energies count from the surface before the step, with any arriving gas far away. An imaginary wavenumber is from DFT's curvature along a direction that the optimiser's model gave, so its size is a lower limit. Stiff vibrations are the harmonic ones above 1300 cm⁻¹, of the atoms around the reacting bonds alone. A slab's gap and edges are those of the whole thin slab at its k-points, surface states and underside included, so they aren't the material's own. Those points omit Γ, so they can overstate even the slab's gap, and serve only to compare states. Where a molecule has no bound empty level, its LUMO is a state of its box. The dipole is the whole cell's, and is positive where its positive end is on top.", "in_order": [{"state": "the surface before the step", "is": "a minimum", "bonded_neighbours_Å": {"In2": "N6 2.03, N22 2.11, N23 2.11", "N6": "Ga26 1.89, Ga27 1.89, In2 2.03"}, "bader_charges_e": {"In2": 1.48, "N6": -1.52}, "gap_eV": {"r²SCAN+rVV10": 2.19, "HSE06-D3(BJ)": 2.96}, "band_edges_from_the_vacuum_eV": {"r²SCAN+rVV10": {"highest_filled": -5.82, "lowest_empty": -3.63}, "HSE06-D3(BJ)": {"highest_filled": -6.2, "lowest_empty": -3.24}}, "dipole_e_Å": 0.23}, {"state": "the arriving gas", "is": "a molecule of NH₃", "lengths_Å": {"N113–H114": 1.01}, "stiff_vibrations_per_cm": [1670, 1671, 3473, 3592, 3595], "bonded_neighbours_Å": {"N113": "H114 1.01, H115 1.01, H116 1.01", "H114": "N113 1.01"}, "bader_charges_e": {"N113": -1.05, "H114": 0.35}, "homo_lumo_gap_eV": {"r²SCAN+rVV10": 6.23, "HSE06-D3(BJ)": 6.76}}, {"state": "the path's start", "is": "a minimum", "energy_eV": -1.69, "lengths_Å": {"N113–In2": 2.24, "H114–N6": 4.26, "N113–H114": 1.01}, "stiff_vibrations_per_cm": [1610, 1665, 2673, 3497, 3577], "bonded_neighbours_Å": {"In2": "N6 2.05, N23 2.15, N22 2.15, N113 2.24", "N6": "Ga26 1.88, Ga27 1.88, In2 2.05", "N113": "H114 1.01, H116 1.01, H115 1.06, In2 2.24", "H114": "N113 1.01"}, "bader_charges_e": {"In2": 1.59, "N6": -1.57, "N113": -1.19, "H114": 0.4, "sum over the atoms from the gas": 0.11}, "gap_eV": {"r²SCAN+rVV10": 2.55, "HSE06-D3(BJ)": 3.37}, "dipole_e_Å": 0.73}, {"state": "the saddle", "is": "a saddle", "energy_eV": -0.85, "lengths_Å": {"N113–In2": 2.18, "H114–N6": 1.4, "N113–H114": 1.26}, "angles_deg": {"H114–N113–In2": 73, "N113–H114–N6": 144}, "imaginary_wavenumber_per_cm": 1309, "stiff_vibrations_per_cm": [1499, 1543, 1689, 3489, 3587], "bonded_neighbours_Å": {"In2": "N22 2.11, N23 2.11, N6 2.15, N113 2.18, H114 2.17", "N6": "Ga27 1.88, Ga26 1.88, In2 2.15", "N113": "H115 1.01, H116 1.01, H114 1.26, In2 2.18", "H114": "N113 1.26, In2 2.17"}, "bader_charges_e": {"In2": 1.63, "N6": -1.62, "N113": -1.22, "H114": 0.5, "sum over the atoms from the gas": 0.04}, "gap_eV": {"r²SCAN+rVV10": 2.67, "HSE06-D3(BJ)": 3.48}, "dipole_e_Å": 0.55}, {"state": "the path's end", "is": "a minimum", "energy_eV": -2.05, "lengths_Å": {"N113–In2": 2.06, "H114–N6": 1.02, "N113–H114": 3.12}, "stiff_vibrations_per_cm": [1566, 3441, 3457, 3534], "bonded_neighbours_Å": {"In2": "N113 2.06, N23 2.16, N22 2.16, N6 2.19", "N6": "H114 1.02, Ga26 1.92, Ga27 1.92, In2 2.19", "N113": "H116 1.02, H115 1.02, In2 2.06", "H114": "N6 1.02"}, "bader_charges_e": {"In2": 1.63, "N6": -1.48, "N113": -1.2, "H114": 0.36, "sum over the atoms from the gas": -0.15}, "gap_eV": {"r²SCAN+rVV10": 2.64, "HSE06-D3(BJ)": 3.49}, "dipole_e_Å": 0.12}]}, "structures": {"about": "Positions in Å of the reacting groups and the atoms that hold them, with the vacuum along +z. The slab is periodic in its plane, so two bonded atoms may be printed a cell apart. The minima and saddles are r²SCAN+rVV10's.", "the path's start": "In2 4.77 2.69 14.12; N6 4.77 4.74 14.02; N22 3.12 1.88 12.99; N23 6.41 1.88 12.99; Ga26 3.19 5.15 13.09; Ga27 6.34 5.15 13.09; N113 4.77 1.30 15.88; H114 5.59 1.34 16.47; H115 4.76 0.38 15.35; H116 3.95 1.35 16.47", "the saddle": "In2 4.76 2.52 14.08; N6 4.77 4.67 13.98; N22 3.09 1.87 12.97; N23 6.44 1.87 12.97; Ga26 3.19 5.15 13.09; Ga27 6.34 5.15 13.09; N113 4.76 3.30 16.11; H114 4.77 4.29 15.33; H115 5.58 3.19 16.70; H116 3.93 3.20 16.69", "the path's end": "In2 4.77 2.45 14.28; N6 4.77 4.60 13.93; N22 3.12 1.90 12.99; N23 6.41 1.90 12.99; Ga26 3.15 5.14 13.04; Ga27 6.38 5.14 13.04; N113 4.78 2.22 16.33; H114 4.77 4.98 14.88; H115 5.56 1.63 16.59; H116 3.96 1.68 16.61"}, "run_times": ["relaxations with the learned potential PET-MAD and D3(BJ) (112 atoms): 49 s on 8 vCPUs (AMD EPYC).", "search for the step's paths with the learned potential PET-MAD and D3(BJ) (116 atoms): 1,802 s on 16 vCPUs (Intel Xeon).", "r²SCAN+rVV10 relaxation in our DFT code, with the learned potential PET-MAD choosing the steps, 4 runs (112 to 116 atoms): 78 to 132 s each on 16 vCPUs (AMD EPYC, Intel Xeon).", "r²SCAN+rVV10 single point in our DFT code, with a search for lower electronic states, 7 runs (112 to 116 atoms): 108 to 337 s each on 16 vCPUs (AMD EPYC, AMD EPYC 9755, Intel Xeon).", "r²SCAN+rVV10 relaxation of a molecule in our DFT code, with the learned potential PET-MAD choosing the steps (4 atoms): 12 s on 8 vCPUs (AMD EPYC).", "r²SCAN+rVV10 single point of a molecule in our DFT code, with a search for lower electronic states, 2 runs (4 atoms): 13 to 22 s each on 8 vCPUs (AMD EPYC, Intel Xeon).", "r²SCAN+rVV10 search for saddles and their ends in our DFT code, with the learned potential PET-MAD choosing the steps (116 atoms): 648 s on 16 vCPUs (AMD EPYC).", "search for the lowest product with the learned potential PET-MAD and D3(BJ) (116 atoms): 404 s on 16 vCPUs (AMD EPYC).", "rev-vdW-DF2 single point in our DFT code, with a search for lower electronic states, 2 runs (112 to 116 atoms): 76 to 89 s each on 16 vCPUs (AMD EPYC, Intel Xeon).", "RPBE single point in our DFT code, with a search for lower electronic states, 2 runs (112 to 116 atoms): 79 to 85 s each on 16 vCPUs (AMD EPYC, Intel Xeon).", "HSE06-D3(BJ) single point in our DFT code, with a search for lower electronic states, 2 runs (112 to 116 atoms): 685 to 775 s each on 16 vCPUs (AMD EPYC).", "ωB97M-V single point in our DFT code, with a search for lower electronic states, 2 runs (112 to 116 atoms): 2,139 to 2,216 s each on 16 vCPUs (AMD EPYC).", "r²SCAN+rVV10 single point in our DFT code, with a search for lower electronic states, 2 runs (112 to 116 atoms): 376 to 467 s each on 32 vCPUs (Intel Xeon, Intel Xeon Platinum 8488C).", "rev-vdW-DF2 single point of a molecule in our DFT code, with a search for lower electronic states (4 atoms): 10 s on 8 vCPUs (AMD EPYC).", "RPBE single point of a molecule in our DFT code, with a search for lower electronic states (4 atoms): 6 s on 8 vCPUs (AMD EPYC).", "HSE06-D3(BJ) single point of a molecule in our DFT code, with a search for lower electronic states (4 atoms): 11 s on 8 vCPUs (AMD EPYC).", "ωB97M-V single point of a molecule in our DFT code, with a search for lower electronic states (4 atoms): 32 s on 8 vCPUs (AMD EPYC).", "rev-vdW-DF2 single points on 3 structures in our DFT code, with a search for lower electronic states (116 atoms): 730 s on 16 vCPUs (AMD EPYC).", "RPBE single points on 3 structures in our DFT code, with a search for lower electronic states (116 atoms): 365 s on 16 vCPUs (Intel Xeon).", "HSE06-D3(BJ) single points on 3 structures in our DFT code, with a search for lower electronic states (116 atoms): 2,103 s on 16 vCPUs (AMD EPYC).", "ωB97M-V single points on 3 structures in our DFT code, with a search for lower electronic states (116 atoms): 9,414 s on 16 vCPUs (Intel Xeon).", "r²SCAN+rVV10 single points on 3 structures in our DFT code, with a search for lower electronic states (116 atoms): 1,003 s on 32 vCPUs (Intel Xeon).", "r²SCAN+rVV10 force constants by finite differences in our DFT code, 4 runs (112 to 116 atoms): 838 to 1,256 s each on 16 vCPUs (AMD EPYC, Intel Xeon).", "r²SCAN+rVV10 force constants by finite differences in our DFT code (4 atoms): 40 s on 8 vCPUs (AMD EPYC)."]}